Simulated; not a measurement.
{"what": "The passage of one H₂O molecule from the gas through monolayer 1H-MoS₂ with one Mo vacancy.", "series": ["Gases through monolayer 1H-MoS₂ with one Mo vacancy (the gas changes)", "H₂O through openings in monolayer 1H-MoS₂ (the opening changes)", "H₂O through sheets with one metal vacancy (the sheet changes)"], "method": "Plane-wave PAW DFT in VASP 6.6.1, with Gaussian smearing of 0.01 eV, and a correction of the energy for the cell's dipole. Structures, and every value that names no other method, are from r²SCAN+rVV10 on Γ alone, at its own lattice constant. Structures, paths and vibrations are on quicker settings (450 eV, coarser grids and softer datasets), and the values under energies are single points at 500 eV. At each minimum and top the next lower total moment was tried too. So was the next higher, if the free guest and the empty sheet have that much, if moments were opposed, or if the gap for turning a spin was under 1.2 eV. Where a low-lying state had two or more unpaired electrons on separate atoms, one start with those opposed was tried as well. The values of HSE06+D3(BJ), rev-vdW-DF2, RPBE+D3(0) are single points at those structures, from r²SCAN+rVV10's lowest spin state and any of another total within 0.4 eV, and not their own minima or saddles. D3 is added by the library dftd3, with no three-body term. Each value under energies includes the change that r²SCAN+rVV10 gave on a shifted 2×2 k-mesh. The periodic cell is neutral, with one guest, and the sheet free-standing, with no substrate or field. Spin is collinear, with no spin–orbit coupling. Energies are static, with no zero-point or thermal terms, except where they say so.", "search": "The learned potential PET-MAD-S 1.6 proposed the structures. It relaxed the gas from 36 random places and turns within the sheet, each at a fixed height and within 2.0 Å of the defect's middle, and from ten above it. From 2 of the lowest of those in which the gas and the sheet stayed whole, it pulled the gas out to both sides, which gave no whole way through. For its well, r²SCAN+rVV10 also relaxed the gas from just over that middle, in two turns. Minima were relaxed in r²SCAN+rVV10 with every atom free and the cell fixed. No way was tried on which the gas comes out in pieces or changes atoms with the sheet, and reactions weren't searched for, so a lower route or minimum may exist.", "lab_check": "This kind missed four of its five marks against measurements, in r²SCAN+rVV10, one of them only for want of two rates. The barriers out of bilayer silica's cage for Ar, Kr and Xe are 1% under, 11% over and 22% over those that we infer from release temperatures on Ru (Zhong et al., Adv. Funct. Mater. 29, 1806583), so their rise from Ar to Xe is 57% too steep. Ten wells on graphene are 19% deeper in all than values scaled from graphite's, and neon's twice as deep. Three wells' heights are within 4%. Of twelve measured limits on rates through perfect sheets, ten are met, and for two we have no rate. We found no measured barrier for a known vacancy, boundary or hole, so those are unchecked.", "known_errors": "The search can miss a lower path or minimum. Eight random cases were searched again, harder and from another seed: seven gave the same within 2 meV, and one a top 16% higher. In cells 1.8 times as large, three cases on graphene and h-BN had tops and wells within 7%. The other functionals are at the main one's lattice constant, so part of their spread is strain. In graphene and h-BN, RPBE gains about 0.8 eV for each Å by which the sheet's bonds lengthen in all, which can be most of a low barrier, and rev-vdW-DF2 a third of that. On the chalcogenides that turns the relaxations' noise into up to 0.01 eV, or all of helium's well. ", "definitions": "Energies count from the free, relaxed gas and the empty sheet, unless they say otherwise. The path runs from above the sheet to below it. A height is that of the gas's centre of mass over the sheet's middle plane, as that lies about the opening. A well is a minimum in which the gas is whole, and none of its atoms lies within 1.2 times their covalent radii's sum of one of the sheet's. A minimum that fails that test counts as bonded, but for a noble gas's. The energy that is simply called the well's is that of the lowest before the path's first hump, or where the faces are alike, of any deeper one after its last, whose mirror image would come first. One within the opening is any between the first and last humps, and can lie outside the sheet. The contacts are the shortest, and the tightest for the atoms' covalent radii, and needn't be whole shells. An element's widening is the mean move, away from the gas and within the sheet's plane, of its atom that is nearest to the gas and any up to 0.3 Å further. A tilt is the angle of the line from its O to the mean of its H from the upward normal.", "empty_sheet": {"cell": "Mo26S54", "lattice_constant_A": 3.176, "faces_are_alike": true, "widest_straight_channel_radius_to_the_nuclei_A": 1.91, "cell_moment_muB": 0, "gap_between_the_cells_levels_at_Γ_eV": {"r²SCAN+rVV10": 0.5, "HSE06+D3(BJ)": 0.9}, "about": "It was relaxed from the lowest form that an earlier search, in our DFT code, had found from starts near the plain cut. One whose atoms have hopped to other sites could be lower.", "largest_move_as_the_opening_relaxed_A": 0.08}, "free_gas": {"bonds_A": ["O–H 0.964", "O–H 0.964"], "moment_muB": 0}, "outcome": "There is no barrier to give, as the learned potential found no way on which the gas came through whole and left the sheet's atoms in their places. DFT didn't test that.", "energies": {"well_over_the_free_gas_eV": {"r²SCAN+rVV10": -0.192, "HSE06+D3(BJ)": -0.209, "rev-vdW-DF2": -0.171, "RPBE+D3(0)": -0.179}}, "agreement": {"well_over_the_free_gas": "The 4 functionals span 0.038 eV (20% of r²SCAN+rVV10's value), and agree on the sign."}, "well": {"height_A": 4.44, "from_the_axis_A": 1.75, "tilt_degrees": 143, "own_bonds_A": ["O–H 0.966", "O–H 0.967"], "closest_contacts_A": ["H to S 2.61", "H to S 2.68"], "bader_charge_e": -0.02, "largest_move_of_a_sheet_atom_A": 0.02, "cell_moment_muB": 0, "gap_between_the_cells_levels_at_Γ_eV": {"r²SCAN+rVV10": 0.49, "HSE06+D3(BJ)": 0.9}}, "structures": {"about": "Cartesian positions in Å, from r²SCAN+rVV10, of the guest and then of 24 of the sheet's atoms about its way.", "cell": [[14.29, 8.25, 0.0], [-14.29, 8.25, 0.0], [0.0, 0.0, 17.0]], "empty": ["Mo 3.17 -0.05 0.00", "Mo -4.74 2.74 0.00", "S -3.14 1.81 1.55", "S -3.14 1.81 -1.55", "S 1.66 -0.96 1.57", "S 1.66 -0.96 -1.57", "Mo -1.54 2.77 0.00", "S 0.00 1.91 1.57", "S 0.00 1.92 -1.57", "S -1.59 4.62 1.55", "S -1.59 4.62 -1.55", "Mo 1.54 2.77 0.00", "S 3.14 1.81 1.55", "S 3.14 1.81 -1.55", "Mo -1.63 -2.72 0.00", "S 0.00 -3.62 1.55", "S 0.00 -3.62 -1.55", "Mo 1.63 -2.72 0.00", "S -3.20 -3.69 -1.55", "S -4.79 -0.93 1.55", "S -4.79 -0.93 -1.55", "Mo -3.17 -0.05 0.00", "S -1.66 -0.96 1.57", "S -1.66 -0.96 -1.57"], "well": ["O -1.56 0.89 4.49", "H -0.86 1.39 4.06", "H -1.62 0.08 3.97", "Mo 3.17 -0.05 -0.01", "Mo -4.74 2.74 0.00", "S -3.14 1.82 1.55", "S -3.14 1.81 -1.55", "S 1.65 -0.96 1.56", "S 1.67 -0.96 -1.58", "Mo -1.55 2.77 0.01", "S 0.00 1.92 1.58", "S 0.00 1.91 -1.56", "S -1.59 4.62 1.56", "S -1.59 4.61 -1.55", "Mo 1.55 2.77 0.00", "S 3.14 1.81 1.55", "S 3.14 1.81 -1.55", "Mo -1.63 -2.73 0.00", "S 0.00 -3.62 1.55", "S 0.00 -3.62 -1.55", "Mo 1.63 -2.72 0.00", "S -3.20 -3.69 -1.55", "S -4.80 -0.93 1.56", "S -4.79 -0.93 -1.55", "Mo -3.17 -0.05 0.01", "S -1.66 -0.96 1.58", "S -1.65 -0.95 -1.56"]}, "run_times": ["r²SCAN+rVV10 relaxations of the perfect sheet's unit in VASP, at eight lattice constants (3 atoms): 1,317 s on 8 vCPUs (AMD EPYC).", "r²SCAN+rVV10 relaxation in VASP, with any trials of other spin states, 5 runs (80 to 83 atoms): 3,840 to 18,561 s each on 32 vCPUs (AMD EPYC).", "r²SCAN+rVV10 relaxation in VASP, with any trials of other spin states (3 atoms): 185 s on 8 vCPUs (AMD EPYC).", "a search for resting places and paths, by the learned potential PET-MAD-S 1.6 (83 atoms): 710 s on 8 vCPUs (AMD EPYC).", "single points in VASP, with any trials of other spin states, by r²SCAN+rVV10, rev-vdW-DF2, RPBE+D3(0), 2 runs (80 to 83 atoms): 9,576 to 10,283 s each on 16 vCPUs (AMD EPYC).", "single points in VASP, with any trials of other spin states, by r²SCAN+rVV10, HSE06+D3(BJ), 2 runs (80 to 83 atoms): 7,836 to 9,183 s each on 32 vCPUs (AMD EPYC, Intel Xeon).", "the guest's vibrations by finite differences, in r²SCAN+rVV10, in VASP (3 atoms): 719 s on 8 vCPUs (AMD EPYC).", "single points in VASP, with any trials of other spin states, by r²SCAN+rVV10, rev-vdW-DF2, RPBE+D3(0) (3 atoms): 275 s on 8 vCPUs (AMD EPYC).", "single points in VASP, with any trials of other spin states, by r²SCAN+rVV10, HSE06+D3(BJ) (3 atoms): 217 s on 8 vCPUs (Intel Xeon).", "single points in VASP, with any trials of other spin states, by r²SCAN+rVV10 (3 atoms): 125 s on 8 vCPUs (AMD EPYC)."]}